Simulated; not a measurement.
{"formula": "SrSb2F12", "space_group": "P-1", "property": "lattice thermal conductivity", "of": {"temperature_K": 600}, "method": {"name": "the phonons' Boltzmann equation with three-phonon, four-phonon and isotope scattering, and wave-like tunnelling between branches, on forces from r²SCAN+rVV10", "program": "The DFT code, phono3py 4.13 and FourPhonon 1.3, with our own scripts for the force constants", "known_error": "In our tests near 300 K, some in PBEsol, crystals that were too anharmonic for this method or had imaginary modes came out at 0.3 to 4 times the measured value."}, "notes": ["The crystal is taken as perfectly ordered, and any mixing of its elements on one kind of site, as in a solid solution, would usually lower the conductivity, and greatly if their masses differ widely.", "An element's sites are numbered in the order in which the structure lists them.", "Wavevectors q are in the reciprocal axes of the conventional cell.", "The values leave out spin–orbit coupling.", "The remaining notes are on the crystal's structure and ground state.", "The gap of a halide in r²SCAN+rVV10 is typically 25 to 35% too narrow, by our tests."], "caution": "Some of these results are doubtful; see the notes after them.", "values": {"conductivity_W_per_m_K": null}, "structure": {"cell": {"a": 4.785, "b": 4.815, "c": 8.762, "alpha": 100.92, "beta": 91.37, "gamma": 97.77}, "sites": [["Sr", "1a", 0, 0, 0], ["Sb", "2i", 0.4113, 0.3062, 0.7246], ["F", "2i", 0.1704, 0.9541, 0.717], ["F", "2i", 0.1295, 0.4531, 0.8615], ["F", "2i", 0.2404, 0.4049, 0.555], ["F", "2i", 0.3559, 0.3358, 0.2115], ["F", "2i", 0.3041, 0.8594, 0.3832], ["F", "2i", 0.4425, 0.7946, 0.0872]], "relaxed_in": "r²SCAN+rVV10", "starting_structure": "a guess, made by putting other elements into another crystal's structure, and relaxing or resizing it with learned potentials"}, "ground_state": {"method": "r²SCAN+rVV10", "program": "dft", "energy_above_hull_meV_per_atom": 0, "magnetic_order": "none"}, "notes_on_the_results": {"notes": ["The conductivity isn't settled, since at 600 K the calculated widths of its phonons are on average 12.7% of their frequencies, and we trust this perturbation theory only up to 8%. Without four-phonon scattering, whose calculated rates are unsure once they are so high, the mean width would be 7.0%. The fitted force constants give no imaginary phonon.", "Much of the heat would pass by tunnelling between modes, which this method overestimates in a crystal of weakly bound layers, chains or molecules. The solution itself came to 0.66 W/(m K), as a mean over directions. That and the figures below may be far off, and count as no values. In our tests, crystals that were too anharmonic mostly came out at 0.4 to 0.9 times their measured conductivities, but CuI at 4 times. The force constants were fitted to the forces in 142 randomly displaced supercells, with Born charges found by perturbation theory with r²SCAN.", "By direction, the solution came to 0.70 W/(m K) along a, 0.66 along b and 0.62 along c. The lowest isn't settled, since much of it is tunnelling between modes, which this method overestimates across weakly bound layers or chains.", "The heat capacity is 2.98 MJ/(m³ K). In displacements as large as classical thermal motion's, the cubic forces are 22% of the harmonic ones. The strongest bonds set that figure, which says little of a loosely held atom. Over all the modes, most of which carry little heat, the phonons' widths are on average 12.7% of their frequencies, and would be 7.0% without four-phonon scattering. Four-phonon collisions make 33% of the scattering of those that carry the heat.", "Half of the heat is carried by phonons below 51 cm⁻¹, and nine tenths below 534, in a spectrum that reaches 721 and whose widest gap runs from 348 to 504. Half is carried by free paths of over 1.0 nm, in modes that hold 2.0% of the heat capacity. Half is carried by phonons that are faster than 1.7 km/s, and half by those that live longer than 0.60 ps. These medians follow whichever modes still carry the heat, so more scattering can raise them.", "By frequency, in steps of 100 cm⁻¹ from zero, the shares of the heat are 68, 8, 9, 4, 0, 3 and 8%, with 1% above 700. By branch, counted from the lowest at each wavevector, the first 6 carry 17, 22, 18, 6, 3 and 1%, and the other 39 together 34%.", "These are the 8 modes with the largest shares of the heat on this mesh of 495 wavevectors, each with its number of equivalent wavevectors, its frequency, speed and lifetime, and their joint share: branch 3 at q = (1/11, 0, 0), ×2, 23 cm⁻¹, 3.6 km/s, 2.8 ps, 1.9%; branch 1 at q = (0, 0, 1/5), ×2, 12 cm⁻¹, 2.0 km/s, 7.0 ps, 1.8%; branch 3 at q = (0, 0, 1/5), ×2, 24 cm⁻¹, 2.9 km/s, 3.2 ps, 1.8%; branch 2 at q = (1/11, 0, 0), ×2, 13 cm⁻¹, 2.4 km/s, 4.8 ps, 1.4%; branch 3 at q = (0, 1/9, 0), ×2, 26 cm⁻¹, 3.1 km/s, 2.1 ps, 1.4%; branch 3 at q = (0, 1/9, −1/5), ×2, 34 cm⁻¹, 3.1 km/s, 2.3 ps, 1.3%; branch 3 at q = (1/11, −1/9, 0), ×2, 32 cm⁻¹, 3.4 km/s, 1.9 ps, 1.3%; branch 1 at q = (0, 1/9, 0), ×2, 15 cm⁻¹, 2.0 km/s, 3.8 ps, 1.1%. The modes nearest Γ also stand for the longer waves that the mesh misses, so their shares, and those of the lowest frequencies, depend on the mesh. The four-phonon rates are sampled at random, so the lifetime and share of a mode that is scattered mostly that way can be far off.", "It would be 33% higher without four-phonon scattering, the same with one isotope of each element, and the same by relaxation times, which treat every collision as resisting the flow. Tunnelling between modes gives 62% of it, or 0.41 W/(m K), which is left out of the shares of the heat above. Our own correction for the longest sound waves, which phono3py's mesh samples poorly, gives 4% of the conductivity. In grains of 100 nm, whose walls scatter every phonon, it is 0.65 W/(m K), or 98% as much. That includes 0.41 W/(m K) of tunnelling, which was calculated again with the walls' scattering added to the modes' widths. Of the heat in those grains, tunnelling aside, half is carried below 53 cm⁻¹ and nine tenths below 535, and the lowest three branches carry 55%. Tunnelling isn't calculated again for the mean values without four-phonon scattering and with one isotope of each element, but is held at 0.41 W/(m K).", "By the fitted force constants, the lowest optical mode at Γ is 56 cm⁻¹, with 51% of its kinetic energy on Sb and 49% on F (11% on F2 and 11% on F1); and the lowest mode of the waves that double the cell, at q = (0, 0, 1/2), is 25 cm⁻¹, moving the atoms mostly along a, with 43% of its kinetic energy on F (13% on F6), 40% on Sb and 17% on Sr. Under 40 cm⁻¹ the fit can be off by tens of cm⁻¹, and can hide a weak instability. A mode can be low because its atoms are heavy, so these shares needn't show which atom is held most loosely.", "At 600 K its phonons are strongly damped. Heat then also shifts their frequencies, which is left out, and can change the value by a third or more.", "A separate calculation of its harmonic spectrum, by frozen waves, found no imaginary mode at its own wavevectors.", "The remaining notes are on the crystal's structure and ground state.", "The crystal's relaxation moved far from the starting structure."]}, "run_times": {"this_property": ["Drawing of randomly displaced supercells: 3 s on 4 vCPUs (AMD EPYC).", "r²SCAN+rVV10 single point, 136 runs: from 6 s (60 atoms, 4 k-points) to 16 s (75 atoms, 2×2×2 k-mesh) on 16 vCPUs (AMD EPYC), summing to 23 min.", "r²SCAN+rVV10 single point, 10 runs: from 15 s to 20 s (both of those: 45 atoms, 6 k-points) on 4 vCPUs (AMD EPYC), summing to 2.9 min.", "r²SCAN DFPT permittivity and Born charges with their ground state (15 atoms, 48 k-points, further k-points of its own for the field's response): 15 s on 16 vCPUs (AMD EPYC).", "phono3py and FourPhonon, phonon Boltzmann transport with three-phonon scattering and randomly sampled four-phonon processes, after a fit of force constants to given forces (15 atoms, 495 three-phonon q-points): 9.8 min on 16 vCPUs (AMD EPYC).", "Together these used 9.0 vCPU-hours."]}}